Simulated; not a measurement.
{"material": "amorphous Al₃₉Ta₃₁Ti₃₀ oxide", "nominal_atomic_percent": {"Al": 13.18, "O": 66.22, "Ta": 10.47, "Ti": 10.14}, "how_its_cells_were_made": "The learned potential PET-MAD-S 1.6 cooled 6 melts of about 101 atoms (starting temperature 4000 to 4400 K) at 88 to 98 K/ps, with its pressure corrected to DFT's, to 45% of their starting temperature, and then to 300 K in a few ps. VASP, in r²SCAN+rVV10 without spin, then relaxed each glass's atoms and volume at 0 K. Springs kept the hot anions from pairing. So fast a quench leaves more disorder than a real glass has, and the composition may really crystallise or unmix.", "cell": "Number 4 of 6. One cell's values scatter about the glass's.", "atoms_in_the_cell": {"Al": 14, "O": 68, "Ta": 10, "Ti": 11}, "structure": {"method": "A learned potential's quench, last relaxed in r²SCAN+rVV10 by our DFT code.", "cubic_cell_side_angstrom": 10.733, "positions_angstrom": {"Al": [[4.89, 1.21, 9.05], [9.85, 3.82, 3.99], [3.07, 4.29, 8.7], [1.52, 6.12, 3.71], [1.21, 2.86, 9.97], [5.06, 10.66, 5.98], [9.79, 1.96, 7.48], [6.74, 2.29, 6.79], [2.3, 4.44, 1.35], [6.81, 8.0, 3.47], [3.42, 1.37, 3.92], [2.75, 1.89, 7.17], [7.79, 4.6, 6.62], [0.64, 6.6, 8.09]], "O": [[3.85, 4.61, 2.03], [0.07, 5.79, 6.47], [3.27, 3.73, 6.74], [5.62, 5.23, 3.76], [1.42, 3.13, 2.1], [9.53, 8.71, 5.38], [6.22, 3.84, 6.08], [8.09, 6.9, 3.99], [4.47, 9.04, 6.61], [0.68, 4.56, 4.29], [2.96, 8.97, 8.88], [8.85, 4.68, 5.17], [7.65, 9.28, 7.46], [0.16, 9.97, 9.79], [6.02, 10.62, 9.46], [6.66, 0.65, 6.22], [2.56, 2.53, 8.77], [8.57, 10.1, 0.36], [4.98, 6.26, 6.18], [7.76, 6.5, 6.62], [9.63, 1.41, 1.35], [1.76, 0.73, 3.39], [0.46, 2.74, 6.46], [1.45, 5.89, 1.92], [1.8, 0.21, 7.85], [9.8, 0.56, 6.3], [7.93, 3.09, 10.51], [5.2, 2.34, 10.55], [2.37, 4.19, 10.4], [6.03, 2.4, 8.34], [3.67, 0.51, 10.23], [6.12, 7.29, 8.44], [2.09, 8.08, 3.29], [1.73, 5.18, 7.99], [1.29, 9.92, 5.43], [10.62, 2.09, 9.02], [6.18, 4.87, 0.68], [7.49, 4.83, 8.5], [6.76, 8.84, 5.12], [2.14, 9.13, 0.81], [4.71, 4.75, 9.03], [0.05, 7.05, 4.1], [2.78, 5.51, 4.89], [3.85, 1.62, 2.19], [6.75, 1.05, 1.83], [1.16, 1.26, 0.23], [4.31, 10.72, 4.46], [4.24, 0.87, 7.33], [7.76, 8.22, 9.89], [10.63, 3.94, 10.72], [5.05, 7.69, 3.34], [3.88, 7.11, 1.2], [4.23, 2.9, 4.38], [1.47, 7.88, 7.13], [6.91, 7.06, 1.76], [4.73, 9.83, 1.57], [1.11, 6.98, 9.89], [2.38, 1.59, 5.48], [8.38, 2.88, 6.98], [10.36, 2.09, 3.88], [10.2, 7.81, 1.31], [8.15, 0.35, 4.16], [8.61, 6.1, 10.72], [10.35, 10.09, 3.04], [9.67, 7.0, 8.4], [8.72, 0.69, 8.78], [7.77, 9.14, 2.46], [9.08, 4.15, 2.46]], "Ta": [[4.52, 4.5, 5.18], [5.99, 7.65, 6.68], [6.14, 3.84, 9.77], [2.11, 10.22, 9.99], [8.32, 10.08, 5.8], [5.2, 5.86, 2.01], [8.99, 4.33, 0.62], [8.38, 7.97, 0.91], [8.33, 0.27, 2.29], [2.5, 9.35, 7.04]], "Ti": [[9.98, 0.71, 10.23], [0.48, 8.92, 4.04], [8.0, 6.64, 8.75], [1.22, 7.42, 0.8], [3.77, 8.55, 2.33], [1.36, 4.52, 6.13], [7.61, 10.02, 9.21], [0.7, 1.58, 2.19], [0.66, 1.11, 5.13], [9.28, 6.61, 5.19], [4.94, 0.9, 1.12]]}}, "density": {"method": "The volume that VASP's r²SCAN+rVV10 gave after the learned potential's quench.", "known_error": "It was 4% from the measured density (root mean square) in 45 oxide glasses and dense films.", "g_per_cm3": 5.11}, "thermal_conductivity": {"method": "Calculated by the harmonic theory of Allen and Feldman, in r²SCAN+rVV10 without spin, by our plane-wave PAW DFT code. That relaxed the cell's atoms again at its volume, to 0.003 eV/Å, and found its force constants by perturbation theory, at 500 eV and Γ. They were interpolated to 4×4×4 wavevectors, with the long-ranged forces of the Born charges. A mode's diffusivity sums its couplings to the others by the heat flux, and we gave that sum's delta function a Gaussian's standard deviation of 1.2 meV, which is four spacings of the lower half of the modes. The modes have Bose–Einstein statistics, and the structure is frozen at every temperature. Anharmonicity, the long free paths of sound waves, any electrons' heat and a film's interfaces are left out.", "known_error": "It usually reads low, and it failed its check on films. For about 55 bulk oxide glasses at room temperature, it gave a median 0.8 of the measured value, and 0.65 to 1.1 for eight in ten. About a quarter of those were measured as diffusivities, which we multiplied by our own heat capacities. For 19 oxide and nitride films the median was 0.8 too, but that range was 0.5 to 1.6, and it predicted the changes between one laboratory's films no better than assuming none. In–Zn and In–Ga–Zn oxides read 0.45 to 0.75, and no oxide of Hf or Zr could be checked. Other temperatures are nearly unchecked, and the cold values can be much lower still, as Si₃N₄'s was at 100 K.", "at_300_k_w_per_m_k": 0.974, "along_x_y_and_z_at_300_k_w_per_m_k": [0.939, 0.972, 1.01], "by_temperature_w_per_m_k": {"100 K": 0.426, "150 K": 0.629, "200 K": 0.78, "250 K": 0.892, "300 K": 0.974, "400 K": 1.08, "500 K": 1.14, "600 K": 1.18}}, "dielectric_response": {"method": "Perturbation theory in r²SCAN+rVV10 by our DFT code, on a shifted 2×2×2 mesh, with the ions' part from the harmonic modes at Γ. One soft mode can dominate that part in a cell.", "known_error": "These weren't themselves checked against measurements. In 356 oxide cells both constants were a median 2% above those of a method in VASP, whose static constant erred by about 25% against measured oxides. That one was 1.6 to 1.8 times too high for five of nine films with much La or Zr, and only 0.4 to 0.6 of the four highest measured constants, those of Nb₂O₅, SrTa₂O₆, LaLuO₃ and a bismuth borate.", "electronic_dielectric_constant": 4.01, "static_dielectric_constant": 16.2, "mean_born_charges_e": {"Al": 3.18, "O": -2.23, "Ta": 5.8, "Ti": 4.44}}, "run_times": ["r²SCAN+rVV10 relaxation, perturbation theory with a field and Allen–Feldman sums in our DFT code (103 atoms): 586 s on 16 vCPUs (AMD EPYC)."]}